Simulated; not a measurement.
{"material": "amorphous Y₀.₈Ga₀.₂O₁.₅ on GaN", "family": "amorphous insulators on GaN and silicon carbide", "design": {"channel": "GaN", "host": "Y", "guest": "Ga", "share": 0.2, "nitrogen": 0}, "what": "one periodic stack of amorphous Y₀.₈Ga₀.₂O₁.₅ and GaN(0001), with two interfaces", "formula": "Ga129Y35H18N120O75", "method": "Quenched from the melt with the learned potential PET-MAD, and partly relaxed in r²SCAN with the channel's inner planes held. The barriers use this stack's line-up, HSE06 edges for the channel, and dielectric-dependent PBE0 edges for the vibrating glass. The channel is two mirrored halves, whose backs are capped with hydrogen and face each other across a gap.", "check_against_measurements": {"summary": "Barriers for holes were compared with 18 photoemission values from three groups, mostly of simple oxides on GaN. A change of insulator within one group's values was 0.63 eV off, against 1.03 eV for predicting no change, but among the metal oxides alone it was hardly better than predicting no change. Barriers for electrons failed the same check (1.6 eV off, no better than no change), and oxynitrides, the interface's own dipole and the other properties are unchecked.", "properties": {"barrier for holes": {"bar": "missed, with an error in a change of 0.63 eV, where 0.5 was allowed and predicting no change gives 1.03", "least_change_taken_as_resolved": "0.65 eV"}}, "failed": {"barrier for electrons": "an error in a change of 1.63 eV, against a bar of 0.50 and 1.60 for predicting no change"}}, "known_limit": "Against 12 measured cases on GaN and SiC, ten of this method's conduction edges were within about 0.8 eV, as often high as low. MgO's was about 3 eV too low, and that of an oxide of Al and Ti 1.5 eV too high. So a change in the barrier for electrons between insulators was no better than predicting none.", "caveats": ["By our own rule, a cell is partly crystallised if its cations' strongest Bragg peak is over half a perfect crystal's. Glassy ones have 0.15 to 0.4 of it, and some lie between.", "The hybrid's gaps of these glasses can miss those of real films by about 2 eV either way. Silica's is 9.9 eV against a measured 8.9 (Afanas'ev and Stesmans, 2000), and MgO's barriers on GaN are 2.3 eV for holes and 0.1 for electrons, against a measured 1.2 and 2.8 (Supardan and colleagues, 2019)."], "quench_ps": 13.8, "partly_crystallised": false, "strongest_bragg_peak_of_the_cations": 0.249, "barriers_ev": {"electrons": 1.314, "holes": 1.067}, "r2scan_gap_at_one_k_point_ev": 2.054, "largest_force_left_ev_angstrom": 0.068, "structure_from_learned_potential": {"lattice_angstrom": [[9.567, 5.524, 0.0], [-9.567, 5.524, 0.0], [0.0, 0.0, 47.56]], "sites_fractional": [["Ga", 0.9989, 0.4977, 0.5871], ["Ga", 0.1665, 0.8289, 0.5901], ["Ga", 0.0014, 0.9982, 0.5917], ["Ga", 0.1661, 0.3309, 0.5904], ["Ga", 0.3336, 0.6652, 0.5912], ["Ga", 0.3311, 0.1653, 0.5905], ["Ga", 0.5002, 0.4998, 0.5926], ["Ga", 0.6677, 0.8313, 0.5901], ["Ga", 0.5, 0.9921, 0.5897], ["Ga", 0.6702, 0.3373, 0.5904], ["Ga", 0.8341, 0.6624, 0.5878], ["Ga", 0.8347, 0.1703, 0.5909], ["N", 0.1691, 0.6662, 0.5761], ["N", 0.3329, 0.9976, 0.5774], ["N", 0.1654, 0.1637, 0.5768], ["N", 0.3347, 0.499, 0.5777], ["N", 0.5008, 0.8289, 0.576], ["N", 0.4991, 0.3336, 0.5775], ["N", 0.6655, 0.6633, 0.5769], ["N", 0.8351, 0.0007, 0.5776], ["N", 0.6646, 0.1652, 0.5774], ["N", 0.8324, 0.4959, 0.5743], ["N", 0.0024, 0.8333, 0.5768], ["N", 0.0014, 0.3314, 0.5758], ["Ga", 0.1677, 0.667, 0.5352], ["Ga", 0.3333, 0.9999, 0.5358], ["Ga", 0.1662, 0.166, 0.5358], ["Ga", 0.3339, 0.5001, 0.5362], ["Ga", 0.5001, 0.8326, 0.5353], ["Ga", 0.5, 0.334, 0.5361], ["Ga", 0.6655, 0.6657, 0.5357], ["Ga", 0.8339, 0.0003, 0.5362], ["Ga", 0.6667, 0.1667, 0.536], ["Ga", 0.8328, 0.499, 0.5343], ["Ga", 0.0008, 0.8341, 0.5356], ["Ga", 0.0002, 0.3325, 0.5352], ["N", 0.0, 0.5, 0.5219], ["N", 0.1667, 0.8333, 0.5219], ["N", 0.0, 0.0, 0.5219], ["N", 0.1667, 0.3333, 0.5219], ["N", 0.3333, 0.6667, 0.5219], ["N", 0.3333, 0.1667, 0.5219], ["N", 0.5, 0.5, 0.5219], ["N", 0.6667, 0.8333, 0.5219], ["N", 0.5, 0.0, 0.5219], ["N", 0.6667, 0.3333, 0.5219], ["N", 0.8333, 0.6667, 0.5219], ["N", 0.8333, 0.1667, 0.5219], ["Ga", 0.0, 0.5, 0.4807], ["Ga", 0.1667, 0.8333, 0.4807], ["Ga", 0.0, 0.0, 0.4807], ["Ga", 0.1667, 0.3333, 0.4807], ["Ga", 0.3333, 0.6667, 0.4807], ["Ga", 0.3333, 0.1667, 0.4807], ["Ga", 0.5, 0.5, 0.4807], ["Ga", 0.6667, 0.8333, 0.4807], ["Ga", 0.5, 0.0, 0.4807], ["Ga", 0.6667, 0.3333, 0.4807], ["Ga", 0.8333, 0.6667, 0.4807], ["Ga", 0.8333, 0.1667, 0.4807], ["N", 0.1667, 0.6667, 0.4673], ["N", 0.3333, 1.0, 0.4673], ["N", 0.1667, 0.1667, 0.4673], ["N", 0.3333, 0.5, 0.4673], ["N", 0.5, 0.8333, 0.4673], ["N", 0.5, 0.3333, 0.4673], ["N", 0.6667, 0.6667, 0.4673], ["N", 0.8333, 1.0, 0.4673], ["N", 0.6667, 0.1667, 0.4673], ["N", 0.8333, 0.5, 0.4673], ["N", 0.0, 0.8333, 0.4673], ["N", 1.0, 0.3333, 0.4673], ["Ga", 0.1667, 0.6667, 0.4261], ["Ga", 0.3333, 1.0, 0.4261], ["Ga", 0.1667, 0.1667, 0.4261], ["Ga", 0.3333, 0.5, 0.4261], ["Ga", 0.5, 0.8333, 0.4261], ["Ga", 0.5, 0.3333, 0.4261], ["Ga", 0.6667, 0.6667, 0.4261], ["Ga", 0.8333, 1.0, 0.4261], ["Ga", 0.6667, 0.1667, 0.4261], ["Ga", 0.8333, 0.5, 0.4261], ["Ga", 0.0, 0.8333, 0.4261], ["Ga", 1.0, 0.3333, 0.4261], ["N", 0.0, 0.5, 0.4127], ["N", 0.1667, 0.8333, 0.4127], ["N", 0.0, 0.0, 0.4127], ["N", 0.1667, 0.3333, 0.4127], ["N", 0.3333, 0.6667, 0.4127], ["N", 0.3333, 0.1667, 0.4127], ["N", 0.5, 0.5, 0.4127], ["N", 0.6667, 0.8333, 0.4127], ["N", 0.5, 0.0, 0.4127], ["N", 0.6667, 0.3333, 0.4127], ["N", 0.8333, 0.6667, 0.4127], ["N", 0.8333, 0.1667, 0.4127], ["Ga", 0.0, 0.5, 0.3715], ["Ga", 0.1667, 0.8333, 0.3715], ["Ga", 0.0, 0.0, 0.3715], ["Ga", 0.1667, 0.3333, 0.3715], ["Ga", 0.3333, 0.6667, 0.3715], ["Ga", 0.3333, 0.1667, 0.3715], ["Ga", 0.5, 0.5, 0.3715], ["Ga", 0.6667, 0.8333, 0.3715], ["Ga", 0.5, 0.0, 0.3715], ["Ga", 0.6667, 0.3333, 0.3715], ["Ga", 0.8333, 0.6667, 0.3715], ["Ga", 0.8333, 0.1667, 0.3715], ["N", 0.1667, 0.6667, 0.3581], ["N", 0.3333, 1.0, 0.3581], ["N", 0.1667, 0.1667, 0.3581], ["N", 0.3333, 0.5, 0.3581], ["N", 0.5, 0.8333, 0.3581], ["N", 0.5, 0.3333, 0.3581], ["N", 0.6667, 0.6667, 0.3581], ["N", 0.8333, 1.0, 0.3581], ["N", 0.6667, 0.1667, 0.3581], ["N", 0.8333, 0.5, 0.3581], ["N", 0.0, 0.8333, 0.3581], ["N", 1.0, 0.3333, 0.3581], ["H", 0.3333, 1.0, 0.3366], ["H", 0.1667, 0.1667, 0.3366], ["H", 0.3333, 0.5, 0.3366], ["H", 0.5, 0.8333, 0.3366], ["H", 0.6667, 0.6667, 0.3366], ["H", 0.6667, 0.1667, 0.3366], ["H", 0.8333, 0.5, 0.3366], ["H", 0.0, 0.8333, 0.3366], ["H", 1.0, 0.3333, 0.3366], ["Ga", 0.0027, 0.5031, 0.9996], ["Ga", 0.1681, 0.8352, 0.9977], ["Ga", 0.0081, 0.0095, 0.9992], ["Ga", 0.1725, 0.3355, 0.0029], ["Ga", 0.3371, 0.6684, 0.0067], ["Ga", 0.3342, 0.1616, 0.999], ["Ga", 0.5018, 0.5004, 0.9945], ["Ga", 0.678, 0.8359, 0.9962], ["Ga", 0.5026, 0.0046, 0.0005], ["Ga", 0.6687, 0.3343, 0.007], ["Ga", 0.8331, 0.6689, 0.9993], ["Ga", 0.8336, 0.1657, 0.0022], ["N", 0.1692, 0.6691, 0.0135], ["N", 0.3327, 0.9968, 0.0139], ["N", 0.1742, 0.1697, 0.0147], ["N", 0.3432, 0.5046, 0.0141], ["N", 0.5082, 0.8365, 0.0116], ["N", 0.5004, 0.3351, 0.012], ["N", 0.6638, 0.6648, 0.0119], ["N", 0.8354, 0.9992, 0.0136], ["N", 0.6679, 0.1681, 0.0156], ["N", 0.8365, 0.5027, 0.0139], ["N", 0.002, 0.8361, 0.0123], ["N", 0.0027, 0.3366, 0.0139], ["Ga", 0.1657, 0.6676, 0.055], ["Ga", 0.3325, 0.9994, 0.0543], ["Ga", 0.1671, 0.1658, 0.0549], ["Ga", 0.3355, 0.4995, 0.0553], ["Ga", 0.5038, 0.8356, 0.0545], ["Ga", 0.4977, 0.3339, 0.0543], ["Ga", 0.6654, 0.6662, 0.0532], ["Ga", 0.8337, 0.9987, 0.0543], ["Ga", 0.6668, 0.1659, 0.0561], ["Ga", 0.8352, 0.5021, 0.0553], ["Ga", 0.0006, 0.8343, 0.0536], ["Ga", 0.0002, 0.3339, 0.0548], ["N", 0.0, 0.5, 0.0681], ["N", 0.1667, 0.8333, 0.0681], ["N", 0.0, 0.0, 0.0681], ["N", 0.1667, 0.3333, 0.0681], ["N", 0.3333, 0.6667, 0.0681], ["N", 0.3333, 0.1667, 0.0681], ["N", 0.5, 0.5, 0.0681], ["N", 0.6667, 0.8333, 0.0681], ["N", 0.5, 0.0, 0.0681], ["N", 0.6667, 0.3333, 0.0681], ["N", 0.8333, 0.6667, 0.0681], ["N", 0.8333, 0.1667, 0.0681], ["Ga", 0.0, 0.5, 0.1092], ["Ga", 0.1667, 0.8333, 0.1092], ["Ga", 0.0, 0.0, 0.1092], ["Ga", 0.1667, 0.3333, 0.1092], ["Ga", 0.3333, 0.6667, 0.1092], ["Ga", 0.3333, 0.1667, 0.1092], ["Ga", 0.5, 0.5, 0.1092], ["Ga", 0.6667, 0.8333, 0.1092], ["Ga", 0.5, 0.0, 0.1092], ["Ga", 0.6667, 0.3333, 0.1092], ["Ga", 0.8333, 0.6667, 0.1092], ["Ga", 0.8333, 0.1667, 0.1092], ["N", 0.1667, 0.6667, 0.1227], ["N", 0.3333, 1.0, 0.1227], ["N", 0.1667, 0.1667, 0.1227], ["N", 0.3333, 0.5, 0.1227], ["N", 0.5, 0.8333, 0.1227], ["N", 0.5, 0.3333, 0.1227], ["N", 0.6667, 0.6667, 0.1227], ["N", 0.8333, 1.0, 0.1227], ["N", 0.6667, 0.1667, 0.1227], ["N", 0.8333, 0.5, 0.1227], ["N", 0.0, 0.8333, 0.1227], ["N", 1.0, 0.3333, 0.1227], ["Ga", 0.1667, 0.6667, 0.1638], ["Ga", 0.3333, 1.0, 0.1638], ["Ga", 0.1667, 0.1667, 0.1638], ["Ga", 0.3333, 0.5, 0.1638], ["Ga", 0.5, 0.8333, 0.1638], ["Ga", 0.5, 0.3333, 0.1638], ["Ga", 0.6667, 0.6667, 0.1638], ["Ga", 0.8333, 1.0, 0.1638], ["Ga", 0.6667, 0.1667, 0.1638], ["Ga", 0.8333, 0.5, 0.1638], ["Ga", 0.0, 0.8333, 0.1638], ["Ga", 1.0, 0.3333, 0.1638], ["N", 0.0, 0.5, 0.1773], ["N", 0.1667, 0.8333, 0.1773], ["N", 0.0, 0.0, 0.1773], ["N", 0.1667, 0.3333, 0.1773], ["N", 0.3333, 0.6667, 0.1773], ["N", 0.3333, 0.1667, 0.1773], ["N", 0.5, 0.5, 0.1773], ["N", 0.6667, 0.8333, 0.1773], ["N", 0.5, 0.0, 0.1773], ["N", 0.6667, 0.3333, 0.1773], ["N", 0.8333, 0.6667, 0.1773], ["N", 0.8333, 0.1667, 0.1773], ["Ga", 0.0, 0.5, 0.2184], ["Ga", 0.1667, 0.8333, 0.2184], ["Ga", 0.0, 0.0, 0.2184], ["Ga", 0.1667, 0.3333, 0.2184], ["Ga", 0.3333, 0.6667, 0.2184], ["Ga", 0.3333, 0.1667, 0.2184], ["Ga", 0.5, 0.5, 0.2184], ["Ga", 0.6667, 0.8333, 0.2184], ["Ga", 0.5, 0.0, 0.2184], ["Ga", 0.6667, 0.3333, 0.2184], ["Ga", 0.8333, 0.6667, 0.2184], ["Ga", 0.8333, 0.1667, 0.2184], ["N", 0.1667, 0.6667, 0.2319], ["N", 0.3333, 1.0, 0.2319], ["N", 0.1667, 0.1667, 0.2319], ["N", 0.3333, 0.5, 0.2319], ["N", 0.5, 0.8333, 0.2319], ["N", 0.5, 0.3333, 0.2319], ["N", 0.6667, 0.6667, 0.2319], ["N", 0.8333, 1.0, 0.2319], ["N", 0.6667, 0.1667, 0.2319], ["N", 0.8333, 0.5, 0.2319], ["N", 0.0, 0.8333, 0.2319], ["N", 1.0, 0.3333, 0.2319], ["H", 0.3333, 1.0, 0.2533], ["H", 0.1667, 0.1667, 0.2533], ["H", 0.3333, 0.5, 0.2533], ["H", 0.5, 0.8333, 0.2533], ["H", 0.6667, 0.6667, 0.2533], ["H", 0.6667, 0.1667, 0.2533], ["H", 0.8333, 0.5, 0.2533], ["H", 0.0, 0.8333, 0.2533], ["H", 1.0, 0.3333, 0.2533], ["O", 0.1296, 0.8788, 0.7108], ["O", 0.6172, 0.7067, 0.8795], ["O", 0.3527, 0.6447, 0.86], ["O", 0.5401, 0.0808, 0.7283], ["O", 0.8407, 0.637, 0.6251], ["O", 0.6598, 0.5877, 0.8287], ["O", 0.8186, 0.8534, 0.8016], ["O", 0.493, 0.4874, 0.9551], ["O", 0.7803, 0.5486, 0.9076], ["Y", 0.1608, 0.6455, 0.8559], ["Ga", 0.0813, 0.9082, 0.8911], ["O", 0.0009, 0.9902, 0.631], ["Y", 0.5475, 0.3213, 0.8161], ["O", 0.3848, 0.3968, 0.808], ["O", 0.5458, 0.9555, 0.8135], ["Ga", 0.8871, 0.9588, 0.9386], ["O", 0.243, 0.4351, 0.7422], ["Y", 0.6711, 0.0867, 0.9297], ["Y", 0.5167, 0.7018, 0.6588], ["O", 0.9941, 0.4972, 0.6253], ["O", 0.1604, 0.8047, 0.6313], ["O", 0.5003, 0.2915, 0.6838], ["Ga", 0.3769, 0.9807, 0.8244], ["Y", 0.3694, 0.5454, 0.776], ["Y", 0.0708, 0.3413, 0.8197], ["O", 0.3304, 0.1471, 0.9609], ["O", 0.061, 0.5701, 0.7409], ["O", 0.2501, 0.0726, 0.9007], ["O", 0.5778, 0.5982, 0.7554], ["Y", 0.674, 0.6446, 0.9288], ["O", 0.1162, 0.7591, 0.8926], ["Y", 0.5028, 0.9544, 0.7668], ["O", 0.8486, 0.2073, 0.8022], ["Y", 0.6839, 0.5177, 0.6566], ["Y", 0.8367, 0.013, 0.6511], ["O", 0.0598, 0.5717, 0.6788], ["O", 0.3055, 0.1159, 0.8345], ["O", 0.9287, 0.5838, 0.7889], ["Y", 0.2366, 0.5965, 0.7127], ["O", 0.6552, 0.4007, 0.7754], ["O", 0.6887, 0.9404, 0.7495], ["O", 0.5033, 0.5078, 0.6335], ["Y", 0.1153, 0.9416, 0.663], ["O", 0.8316, 0.0392, 0.9123], ["O", 0.5148, 0.0324, 0.9634], ["Y", 0.1521, 0.6982, 0.7811], ["O", 0.8686, 0.755, 0.7411], ["O", 0.7129, 0.8378, 0.9574], ["O", 0.1959, 0.5408, 0.8024], ["Y", 0.717, 0.3597, 0.885], ["O", 0.6724, 0.8314, 0.6288], ["Ga", 0.1406, 0.1129, 0.8404], ["O", 0.1886, 0.1386, 0.6874], ["O", 0.3613, 0.2346, 0.7422], ["Y", 0.7639, 0.6398, 0.7859], ["O", 0.0803, 0.1399, 0.8049], ["Y", 0.2816, 0.2812, 0.9369], ["Y", 0.313, 0.3198, 0.6584], ["Y", 0.6865, 0.7649, 0.7237], ["O", 0.8458, 0.1856, 0.6294], ["O", 0.543, 0.1829, 0.9075], ["O", 0.7713, 0.4373, 0.722], ["O", 0.3292, 0.1636, 0.6297], ["Y", 0.3496, 0.0786, 0.7117], ["O", 0.1947, 0.3656, 0.9657], ["Y", 0.4565, 0.5117, 0.8527], ["O", 0.1696, 0.8237, 0.9593], ["O", 0.1814, 0.9161, 0.7684], ["O", 0.8459, 0.2933, 0.9086], ["O", 0.4423, 0.1052, 0.7926], ["Y", 0.9553, 0.6365, 0.7109], ["O", 0.0294, 0.0628, 0.9622], ["Y", 0.8533, 0.3946, 0.7617], ["O", 0.149, 0.2681, 0.8551], ["Y", 0.1057, 0.2443, 0.7181], ["O", 0.7545, 0.0172, 0.8542], ["O", 0.3579, 0.7374, 0.7571], ["O", 0.3822, 0.7566, 0.683], ["Y", 0.0309, 0.3712, 0.6553], ["O", 0.9043, 0.2245, 0.7441], ["Ga", 0.7025, 0.1136, 0.8284], ["O", 0.3413, 0.6785, 0.6299], ["Ga", 0.4121, 0.1456, 0.8767], ["O", 0.1207, 0.2922, 0.9125], ["Ga", 0.051, 0.9027, 0.7425], ["O", 0.8209, 0.1739, 0.9647], ["O", 0.926, 0.1867, 0.6856], ["Y", 0.7384, 0.0943, 0.7143], ["O", 0.0065, 0.4192, 0.8558], ["Y", 0.564, 0.4121, 0.7304], ["O", 0.6627, 0.3458, 0.6293], ["O", 0.4882, 0.9718, 0.6287], ["Ga", 0.9961, 0.6404, 0.6449], ["Y", 0.5201, 0.854, 0.8736], ["O", 0.3325, 0.9753, 0.6713], ["O", 0.4955, 0.3397, 0.8675], ["Y", 0.2574, 0.1381, 0.7811], ["Y", 0.9803, 0.663, 0.9335], ["O", 0.2156, 0.4189, 0.6851], ["O", 0.2248, 0.8039, 0.8226], ["O", 0.9181, 0.7157, 0.6722], ["O", 0.4296, 0.9972, 0.8619], ["Y", 0.882, 0.0495, 0.7779], ["O", 0.0506, 0.0659, 0.7487], ["O", 0.9369, 0.8448, 0.9179], ["O", 0.6725, 0.254, 0.8414], ["O", 0.4813, 0.8985, 0.9136], ["O", 0.0115, 0.9497, 0.8593], ["Y", 0.7863, 0.8221, 0.8464], ["Y", 0.9582, 0.2121, 0.8818], ["Y", 0.5044, 0.1575, 0.6483], ["O", 0.5929, 0.5923, 0.6923], ["O", 0.1674, 0.3284, 0.6289], ["O", 0.8187, 0.6496, 0.9616], ["Y", 0.346, 0.9806, 0.934], ["Ga", 0.3357, 0.8266, 0.6502], ["O", 0.6995, 0.9022, 0.6884], ["Y", 0.0046, 0.3315, 0.9443], ["O", 0.0058, 0.5145, 0.9612]]}, "structure_after_r2scan": {"lattice_angstrom": [[9.567, 5.524, 0.0], [-9.567, 5.524, 0.0], [0.0, 0.0, 47.56]], "sites_fractional": [["Ga", 0.9974, 0.4982, 0.5868], ["Ga", 0.164, 0.8291, 0.5899], ["Ga", 0.9988, 0.9985, 0.5914], ["Ga", 0.1639, 0.3313, 0.5902], ["Ga", 0.3315, 0.666, 0.5908], ["Ga", 0.3292, 0.1661, 0.5903], ["Ga", 0.4979, 0.5006, 0.5923], ["Ga", 0.6656, 0.8319, 0.59], ["Ga", 0.498, 0.9931, 0.59], ["Ga", 0.6684, 0.3376, 0.5908], ["Ga", 0.8315, 0.6624, 0.5875], ["Ga", 0.8329, 0.1702, 0.5905], ["N", 0.1673, 0.6671, 0.5759], ["N", 0.3309, 0.998, 0.5775], ["N", 0.1636, 0.1643, 0.5767], ["N", 0.3328, 0.4996, 0.5775], ["N", 0.4992, 0.8302, 0.576], ["N", 0.4979, 0.3345, 0.5776], ["N", 0.6635, 0.6641, 0.5768], ["N", 0.8331, 0.0008, 0.5773], ["N", 0.6628, 0.1659, 0.5775], ["N", 0.8303, 0.4957, 0.5743], ["N", 0.0002, 0.8332, 0.5767], ["N", 0.9997, 0.3319, 0.5756], ["Ga", 0.1676, 0.6673, 0.5351], ["Ga", 0.3331, 0.9999, 0.5359], ["Ga", 0.1661, 0.1663, 0.5357], ["Ga", 0.3337, 0.5001, 0.5362], ["Ga", 0.4999, 0.8329, 0.5354], ["Ga", 0.5, 0.3342, 0.5362], ["Ga", 0.6653, 0.6659, 0.5357], ["Ga", 0.8336, 0.0003, 0.536], ["Ga", 0.6663, 0.1669, 0.5361], ["Ga", 0.8323, 0.4988, 0.5343], ["Ga", 0.0006, 0.8341, 0.5355], ["Ga", 0.0001, 0.3326, 0.5351], ["N", 0.0, 0.5, 0.5219], ["N", 0.1667, 0.8333, 0.5219], ["N", 0.0, 0.0, 0.5219], ["N", 0.1667, 0.3333, 0.5219], ["N", 0.3333, 0.6667, 0.5219], ["N", 0.3333, 0.1667, 0.5219], ["N", 0.5, 0.5, 0.5219], ["N", 0.6667, 0.8333, 0.5219], ["N", 0.5, 0.0, 0.5219], ["N", 0.6667, 0.3333, 0.5219], ["N", 0.8333, 0.6667, 0.5219], ["N", 0.8333, 0.1667, 0.5219], ["Ga", 0.0, 0.5, 0.4807], ["Ga", 0.1667, 0.8333, 0.4807], ["Ga", 0.0, 0.0, 0.4807], ["Ga", 0.1667, 0.3333, 0.4807], ["Ga", 0.3333, 0.6667, 0.4807], ["Ga", 0.3333, 0.1667, 0.4807], ["Ga", 0.5, 0.5, 0.4807], ["Ga", 0.6667, 0.8333, 0.4807], ["Ga", 0.5, 0.0, 0.4807], ["Ga", 0.6667, 0.3333, 0.4807], ["Ga", 0.8333, 0.6667, 0.4807], ["Ga", 0.8333, 0.1667, 0.4807], ["N", 0.1667, 0.6667, 0.4673], ["N", 0.3333, 1.0, 0.4673], ["N", 0.1667, 0.1667, 0.4673], ["N", 0.3333, 0.5, 0.4673], ["N", 0.5, 0.8333, 0.4673], ["N", 0.5, 0.3333, 0.4673], ["N", 0.6667, 0.6667, 0.4673], ["N", 0.8333, 1.0, 0.4673], ["N", 0.6667, 0.1667, 0.4673], ["N", 0.8333, 0.5, 0.4673], ["N", 0.0, 0.8333, 0.4673], ["N", 1.0, 0.3333, 0.4673], ["Ga", 0.1667, 0.6667, 0.4261], ["Ga", 0.3333, 1.0, 0.4261], ["Ga", 0.1667, 0.1667, 0.4261], ["Ga", 0.3333, 0.5, 0.4261], ["Ga", 0.5, 0.8333, 0.4261], ["Ga", 0.5, 0.3333, 0.4261], ["Ga", 0.6667, 0.6667, 0.4261], ["Ga", 0.8333, 1.0, 0.4261], ["Ga", 0.6667, 0.1667, 0.4261], ["Ga", 0.8333, 0.5, 0.4261], ["Ga", 0.0, 0.8333, 0.4261], ["Ga", 1.0, 0.3333, 0.4261], ["N", 0.0, 0.5, 0.4127], ["N", 0.1667, 0.8333, 0.4127], ["N", 0.0, 0.0, 0.4127], ["N", 0.1667, 0.3333, 0.4127], ["N", 0.3333, 0.6667, 0.4127], ["N", 0.3333, 0.1667, 0.4127], ["N", 0.5, 0.5, 0.4127], ["N", 0.6667, 0.8333, 0.4127], ["N", 0.5, 0.0, 0.4127], ["N", 0.6667, 0.3333, 0.4127], ["N", 0.8333, 0.6667, 0.4127], ["N", 0.8333, 0.1667, 0.4127], ["Ga", 0.0, 0.5, 0.3715], ["Ga", 0.1667, 0.8333, 0.3715], ["Ga", 0.0, 0.0, 0.3715], ["Ga", 0.1667, 0.3333, 0.3715], ["Ga", 0.3333, 0.6667, 0.3715], ["Ga", 0.3333, 0.1667, 0.3715], ["Ga", 0.5, 0.5, 0.3715], ["Ga", 0.6667, 0.8333, 0.3715], ["Ga", 0.5, 0.0, 0.3715], ["Ga", 0.6667, 0.3333, 0.3715], ["Ga", 0.8333, 0.6667, 0.3715], ["Ga", 0.8333, 0.1667, 0.3715], ["N", 0.1667, 0.6667, 0.3581], ["N", 0.3333, 1.0, 0.3581], ["N", 0.1667, 0.1667, 0.3581], ["N", 0.3333, 0.5, 0.3581], ["N", 0.5, 0.8333, 0.3581], ["N", 0.5, 0.3333, 0.3581], ["N", 0.6667, 0.6667, 0.3581], ["N", 0.8333, 1.0, 0.3581], ["N", 0.6667, 0.1667, 0.3581], ["N", 0.8333, 0.5, 0.3581], ["N", 0.0, 0.8333, 0.3581], ["N", 1.0, 0.3333, 0.3581], ["H", 0.3333, 1.0, 0.3366], ["H", 0.1667, 0.1667, 0.3366], ["H", 0.3333, 0.5, 0.3366], ["H", 0.5, 0.8333, 0.3366], ["H", 0.6667, 0.6667, 0.3366], ["H", 0.6667, 0.1667, 0.3366], ["H", 0.8333, 0.5, 0.3366], ["H", 0.0, 0.8333, 0.3366], ["H", 1.0, 0.3333, 0.3366], ["Ga", 0.0016, 0.5029, 0.9992], ["Ga", 0.1662, 0.8347, 0.9972], ["Ga", 0.0069, 0.0099, 0.9986], ["Ga", 0.1706, 0.336, 0.0024], ["Ga", 0.3362, 0.6682, 0.0062], ["Ga", 0.3334, 0.1618, 0.9989], ["Ga", 0.5008, 0.5002, 0.9946], ["Ga", 0.677, 0.8356, 0.9964], ["Ga", 0.5009, 0.0044, 0.0003], ["Ga", 0.6683, 0.3344, 0.0065], ["Ga", 0.8315, 0.6683, 0.9989], ["Ga", 0.8317, 0.1654, 0.0019], ["N", 0.1684, 0.6691, 0.0132], ["N", 0.3311, 0.9964, 0.0137], ["N", 0.1728, 0.1701, 0.0143], ["N", 0.3415, 0.5041, 0.0139], ["N", 0.5072, 0.8365, 0.0116], ["N", 0.4999, 0.335, 0.012], ["N", 0.6629, 0.6647, 0.012], ["N", 0.8351, 0.9997, 0.0135], ["N", 0.6665, 0.1678, 0.0154], ["N", 0.8358, 0.5028, 0.0137], ["N", 0.0007, 0.8365, 0.0119], ["N", 0.0009, 0.3362, 0.0139], ["Ga", 0.1656, 0.6677, 0.0548], ["Ga", 0.3321, 0.9992, 0.0542], ["Ga", 0.1669, 0.1659, 0.0546], ["Ga", 0.3353, 0.4994, 0.055], ["Ga", 0.5036, 0.8355, 0.0542], ["Ga", 0.4977, 0.3338, 0.0542], ["Ga", 0.6653, 0.6661, 0.0531], ["Ga", 0.8338, 0.9989, 0.0541], ["Ga", 0.6667, 0.1659, 0.0559], ["Ga", 0.835, 0.5021, 0.055], ["Ga", 0.0004, 0.8344, 0.0533], ["Ga", 1.0, 0.3339, 0.0546], ["N", 0.0, 0.5, 0.0681], ["N", 0.1667, 0.8333, 0.0681], ["N", 0.0, 0.0, 0.0681], ["N", 0.1667, 0.3333, 0.0681], ["N", 0.3333, 0.6667, 0.0681], ["N", 0.3333, 0.1667, 0.0681], ["N", 0.5, 0.5, 0.0681], ["N", 0.6667, 0.8333, 0.0681], ["N", 0.5, 0.0, 0.0681], ["N", 0.6667, 0.3333, 0.0681], ["N", 0.8333, 0.6667, 0.0681], ["N", 0.8333, 0.1667, 0.0681], ["Ga", 0.0, 0.5, 0.1092], ["Ga", 0.1667, 0.8333, 0.1092], ["Ga", 0.0, 0.0, 0.1092], ["Ga", 0.1667, 0.3333, 0.1092], ["Ga", 0.3333, 0.6667, 0.1092], ["Ga", 0.3333, 0.1667, 0.1092], ["Ga", 0.5, 0.5, 0.1092], ["Ga", 0.6667, 0.8333, 0.1092], ["Ga", 0.5, 0.0, 0.1092], ["Ga", 0.6667, 0.3333, 0.1092], ["Ga", 0.8333, 0.6667, 0.1092], ["Ga", 0.8333, 0.1667, 0.1092], ["N", 0.1667, 0.6667, 0.1227], ["N", 0.3333, 1.0, 0.1227], ["N", 0.1667, 0.1667, 0.1227], ["N", 0.3333, 0.5, 0.1227], ["N", 0.5, 0.8333, 0.1227], ["N", 0.5, 0.3333, 0.1227], ["N", 0.6667, 0.6667, 0.1227], ["N", 0.8333, 1.0, 0.1227], ["N", 0.6667, 0.1667, 0.1227], ["N", 0.8333, 0.5, 0.1227], ["N", 0.0, 0.8333, 0.1227], ["N", 1.0, 0.3333, 0.1227], ["Ga", 0.1667, 0.6667, 0.1638], ["Ga", 0.3333, 1.0, 0.1638], ["Ga", 0.1667, 0.1667, 0.1638], ["Ga", 0.3333, 0.5, 0.1638], ["Ga", 0.5, 0.8333, 0.1638], ["Ga", 0.5, 0.3333, 0.1638], ["Ga", 0.6667, 0.6667, 0.1638], ["Ga", 0.8333, 1.0, 0.1638], ["Ga", 0.6667, 0.1667, 0.1638], ["Ga", 0.8333, 0.5, 0.1638], ["Ga", 0.0, 0.8333, 0.1638], ["Ga", 1.0, 0.3333, 0.1638], ["N", 0.0, 0.5, 0.1773], ["N", 0.1667, 0.8333, 0.1773], ["N", 0.0, 0.0, 0.1773], ["N", 0.1667, 0.3333, 0.1773], ["N", 0.3333, 0.6667, 0.1773], ["N", 0.3333, 0.1667, 0.1773], ["N", 0.5, 0.5, 0.1773], ["N", 0.6667, 0.8333, 0.1773], ["N", 0.5, 0.0, 0.1773], ["N", 0.6667, 0.3333, 0.1773], ["N", 0.8333, 0.6667, 0.1773], ["N", 0.8333, 0.1667, 0.1773], ["Ga", 0.0, 0.5, 0.2184], ["Ga", 0.1667, 0.8333, 0.2184], ["Ga", 0.0, 0.0, 0.2184], ["Ga", 0.1667, 0.3333, 0.2184], ["Ga", 0.3333, 0.6667, 0.2184], ["Ga", 0.3333, 0.1667, 0.2184], ["Ga", 0.5, 0.5, 0.2184], ["Ga", 0.6667, 0.8333, 0.2184], ["Ga", 0.5, 0.0, 0.2184], ["Ga", 0.6667, 0.3333, 0.2184], ["Ga", 0.8333, 0.6667, 0.2184], ["Ga", 0.8333, 0.1667, 0.2184], ["N", 0.1667, 0.6667, 0.2319], ["N", 0.3333, 1.0, 0.2319], ["N", 0.1667, 0.1667, 0.2319], ["N", 0.3333, 0.5, 0.2319], ["N", 0.5, 0.8333, 0.2319], ["N", 0.5, 0.3333, 0.2319], ["N", 0.6667, 0.6667, 0.2319], ["N", 0.8333, 1.0, 0.2319], ["N", 0.6667, 0.1667, 0.2319], ["N", 0.8333, 0.5, 0.2319], ["N", 0.0, 0.8333, 0.2319], ["N", 1.0, 0.3333, 0.2319], ["H", 0.3333, 1.0, 0.2533], ["H", 0.1667, 0.1667, 0.2533], ["H", 0.3333, 0.5, 0.2533], ["H", 0.5, 0.8333, 0.2533], ["H", 0.6667, 0.6667, 0.2533], ["H", 0.6667, 0.1667, 0.2533], ["H", 0.8333, 0.5, 0.2533], ["H", 0.0, 0.8333, 0.2533], ["H", 1.0, 0.3333, 0.2533], ["O", 0.1148, 0.8804, 0.7101], ["O", 0.6031, 0.7009, 0.8796], ["O", 0.3407, 0.6418, 0.859], ["O", 0.5282, 0.0836, 0.7277], ["O", 0.8327, 0.6326, 0.6247], ["O", 0.6427, 0.5816, 0.8283], ["O", 0.7975, 0.8494, 0.8018], ["O", 0.488, 0.4867, 0.9554], ["O", 0.769, 0.5434, 0.9077], ["Y", 0.1478, 0.6398, 0.8536], ["Ga", 0.0693, 0.9013, 0.8904], ["O", 0.9944, 0.9898, 0.6304], ["Y", 0.5351, 0.3216, 0.8159], ["O", 0.3661, 0.3927, 0.8076], ["O", 0.5337, 0.9577, 0.8121], ["Ga", 0.8808, 0.9569, 0.9383], ["O", 0.2287, 0.4369, 0.7421], ["Y", 0.663, 0.0839, 0.9294], ["Y", 0.5098, 0.7044, 0.6586], ["O", 0.9921, 0.4992, 0.6248], ["O", 0.1537, 0.8048, 0.6309], ["O", 0.4856, 0.2919, 0.6838], ["Ga", 0.3663, 0.9805, 0.8241], ["Y", 0.3545, 0.547, 0.7759], ["Y", 0.0606, 0.3371, 0.819], ["O", 0.3254, 0.1467, 0.9609], ["O", 0.0468, 0.5714, 0.74], ["O", 0.2378, 0.0638, 0.9005], ["O", 0.5619, 0.5971, 0.7551], ["Y", 0.6667, 0.6424, 0.9285], ["O", 0.0983, 0.7491, 0.8906], ["Y", 0.4889, 0.9553, 0.766], ["O", 0.838, 0.2017, 0.803], ["Y", 0.6758, 0.5191, 0.6565], ["Y", 0.8312, 0.0131, 0.6514], ["O", 0.0457, 0.5706, 0.6785], ["O", 0.2943, 0.1127, 0.8354], ["O", 0.9146, 0.586, 0.7878], ["Y", 0.2232, 0.5968, 0.7124], ["O", 0.6402, 0.4, 0.7749], ["O", 0.6739, 0.9406, 0.7491], ["O", 0.4978, 0.5099, 0.6331], ["Y", 0.1068, 0.9418, 0.6625], ["O", 0.8224, 0.0352, 0.9121], ["O", 0.5098, 0.0332, 0.9633], ["Y", 0.1381, 0.6997, 0.7801], ["O", 0.8542, 0.7564, 0.7409], ["O", 0.7091, 0.8362, 0.9577], ["O", 0.1779, 0.5407, 0.802], ["Y", 0.704, 0.3551, 0.8848], ["O", 0.6676, 0.8334, 0.6287], ["Ga", 0.1273, 0.1072, 0.8402], ["O", 0.1754, 0.1384, 0.6867], ["O", 0.3434, 0.2359, 0.7412], ["Y", 0.7473, 0.6383, 0.7855], ["O", 0.0661, 0.1313, 0.8047], ["Y", 0.2702, 0.2756, 0.9368], ["Y", 0.3057, 0.3211, 0.6587], ["Y", 0.6706, 0.7643, 0.7238], ["O", 0.8432, 0.1845, 0.629], ["O", 0.5312, 0.1767, 0.907], ["O", 0.7573, 0.4423, 0.7213], ["O", 0.3253, 0.1668, 0.6296], ["Y", 0.3344, 0.0786, 0.7116], ["O", 0.1871, 0.3649, 0.9651], ["Y", 0.4417, 0.5068, 0.8527], ["O", 0.163, 0.8217, 0.9588], ["O", 0.1716, 0.919, 0.7668], ["O", 0.8354, 0.2899, 0.9081], ["O", 0.4282, 0.1076, 0.7923], ["Y", 0.9423, 0.6397, 0.7104], ["O", 0.0255, 0.0621, 0.9615], ["Y", 0.84, 0.3976, 0.7606], ["O", 0.1358, 0.2626, 0.8547], ["Y", 0.094, 0.2452, 0.7179], ["O", 0.7365, 0.0109, 0.8545], ["O", 0.3435, 0.7371, 0.7565], ["O", 0.3707, 0.755, 0.6826], ["Y", 0.0233, 0.3701, 0.6549], ["O", 0.8885, 0.2256, 0.7441], ["Ga", 0.689, 0.1107, 0.8285], ["O", 0.3375, 0.6821, 0.6294], ["Ga", 0.3985, 0.1403, 0.8762], ["O", 0.1098, 0.2842, 0.912], ["Ga", 0.0365, 0.9044, 0.7421], ["O", 0.8152, 0.1723, 0.9644], ["O", 0.9149, 0.187, 0.6855], ["Y", 0.7264, 0.0949, 0.7141], ["O", 0.9964, 0.4134, 0.8548], ["Y", 0.5485, 0.4125, 0.73], ["O", 0.6573, 0.3452, 0.6298], ["O", 0.4818, 0.9745, 0.629], ["Ga", 0.9883, 0.6397, 0.6446], ["Y", 0.5059, 0.8481, 0.8741], ["O", 0.3225, 0.9756, 0.6713], ["O", 0.4818, 0.3358, 0.8677], ["Y", 0.2455, 0.1398, 0.7806], ["Y", 0.9722, 0.6586, 0.9328], ["O", 0.2048, 0.4193, 0.6848], ["O", 0.2136, 0.8045, 0.8213], ["O", 0.9096, 0.7188, 0.6714], ["O", 0.4182, 0.9918, 0.8616], ["Y", 0.8659, 0.0457, 0.778], ["O", 0.0338, 0.0658, 0.7482], ["O", 0.9265, 0.8396, 0.9175], ["O", 0.6589, 0.252, 0.8411], ["O", 0.471, 0.8945, 0.9142], ["O", 0.9972, 0.9436, 0.8589], ["Y", 0.7711, 0.818, 0.8467], ["Y", 0.9464, 0.2074, 0.881], ["Y", 0.4968, 0.1589, 0.6492], ["O", 0.5817, 0.593, 0.6919], ["O", 0.162, 0.3293, 0.6287], ["O", 0.8132, 0.6455, 0.9614], ["Y", 0.3402, 0.9805, 0.9339], ["Ga", 0.3275, 0.8275, 0.6499], ["O", 0.688, 0.9021, 0.6882], ["Y", 0.9966, 0.329, 0.9434], ["O", 0.0006, 0.5125, 0.9608]]}, "definitions": "The barrier for holes is the channel's valence edge less the insulator's, and that for electrons is the insulator's conduction edge less the channel's. By our own rule, the glass's valence edge passes over one filled level for every 20 anions, which in oxides usually puts it 0.2 to 0.7 eV under the highest, and with nitrogen can put it further. Its conduction edge passes over up to as many empty levels that are spread over fewer than ten atoms.", "run_times": ["r²SCAN and HSE06 on the channel's crystal (4 atoms): 11 s on 16 vCPUs (Intel Xeon).", "melt, quench and vibrations of the glass with PET-MAD, 6 runs (100 atoms): 1,269 to 1,953 s each on 4 vCPUs (AMD EPYC).", "r²SCAN relaxation of the glass in the DFT code, 6 runs (100 atoms): 99 to 642 s each on 16 vCPUs (AMD EPYC, Intel Xeon).", "levels of the glass in the DFT code, once with HSE06 and twice with dielectric-dependent PBE0, 6 runs (100 atoms): 203 to 307 s each on 16 vCPUs (AMD EPYC).", "melt and quench of the insulator on the channel with PET-MAD, 10 runs (287 atoms): 715 to 1,841 s each on 16 vCPUs (AMD EPYC, Intel Xeon).", "r²SCAN relaxation of the stack in the DFT code, 10 runs (377 atoms): 333 to 1,041 s each on 16 vCPUs (AMD EPYC, Intel Xeon)."]}